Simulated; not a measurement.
{"title": "NH₃ breaking the last Si–N back bond of (*N)SiF₃, on β-Si₃N₄(0001) with 6.0 NH₂ and 6.0 NH per nm² (after 2 HF)", "sort": "cleavage of the last back bond", "process": "chemical etching, by neutral molecules or atoms in a vacuum, with no ions, light or solvent", "equation": "(*N)SiF₃ + NH₃(g) → *NH + SiF₃(NH₂)(g)", "notation": "A star marks an atom that is bound to the rest of the solid, a dot a dangling bond, and (g) one molecule or atom in the gas.", "surface": "β-Si₃N₄(0001) with 6.0 NH₂ and 6.0 NH per nm². On the reacting Si atom, F took the place of NH₂. The surface had already been through (*N)₂(*NH)SiF + HF(g) → (*N)₂SiF₂···*NH₂. Then came (*N)₂SiF₂ + HF(g) → (*N)SiF₃ + *NH. Each earlier step gave the lowest such product that a search found, whatever its barrier. The search for paths began from the prepared form, but the energies count from one that was found later, and that r²SCAN+rVV10 puts 0.13 eV lower (with Si85–N148 formed). In the form from which the energies count, the reacting atom also has a dative bond (Si85–N148), which the step's equation leaves out.", "molecules": ["NH₃, ammonia"], "series": [{"series": "A molecule breaks one of a surface atom's bonds (the proton's relay: none; the surface: β-Si₃N₄(0001) with 6.0 NH₂ and 6.0 NH per nm²; the site: 1; the bond: to *N (a back bond); the atom's end groups: F₃; the atom's bonds to the solid: 1; the earlier steps: 2 × HF)", "what_changes": "the etchant", "here": "NH₃"}, {"series": "A molecule breaks one of a surface atom's bonds (the etchant: NH₃; the proton's relay: none; the atom's end groups: F₃; the atom's bonds to the solid: 1; the earlier steps: 2 × HF; the kind of bond: one to the solid)", "what_changes": "the surface and its site", "here": "β-Si₃N₄(0001) with 6.0 NH₂ and 6.0 NH per nm²; site 1; (*N)SiF₃; bond to *N (a back bond)"}, {"series": "A molecule breaks one of a surface atom's bonds (the etchant: NH₃; the proton's relay: none; the surface: β-Si₃N₄(0001) with 6.0 NH₂ and 6.0 NH per nm²; the site: 1; the atom's end groups at first: F; the kind of bond: one to the solid; the earlier steps' gas: HF)", "what_changes": "the number of earlier steps on that atom", "here": "2, (*N)SiF₃, bond to *N (a back bond)"}], "method": {"slab": "The slab was cut from the bulk crystal, with five atomic planes. Its lowest layers are held at the bulk's places, and their cut bonds are capped with H. Its top was annealed with the learned potential PET-MAD-S 1.6, and r²SCAN+rVV10 then chose among several forms. For this record DFT relaxed all but the 60 held atoms of the slab's 161 (Si₄₅N₆₈H₄₅F₃), in a periodic cell of 13.16 by 13.16 Å at 120° (1.50 nm²) that is 27.5 Å high.", "dft": "Plane-wave PAW DFT, with a cutoff of 570 eV (around which the plane waves fade out), the Γ point alone, Gaussian smearing of 0.01 eV and a dipole correction. Each gas is one molecule in a box, at the same cutoff. Structures were converged on r²SCAN+rVV10's own forces, to 0.03 eV/Å unless a doubt says otherwise, by our optimiser, in which a learned potential only chooses the next point. Each energy is then a single point with a search for lower electronic states, magnetic ones included. The values in HSE06-D3(BJ), rev-vdW-DF2, RPBE and ωB97M-V are such single points on r²SCAN+rVV10's structures, and not those methods' own minima or saddles. RPBE has no dispersion term, so can put a state that dispersion binds, as it does a large adsorbed molecule, far too high.", "search": "Paths were searched with the potential PET-MAD (PET-MAD-S 1.6, learned from r²SCAN without spin), with D3(BJ) added. From 1 choice of reacting atoms it relaxed 216 poses with the bonds half made, tried to climb from 27 of them to saddles, and drove the bonds from 16 other starts, and found 26 paths, repeats included. 5 of the lowest paths were then tried in DFT. The record gives one that runs downhill from the gas if there is one, and otherwise the lowest, preferring those without side reactions. Each saddle has a negative curvature in DFT, and was followed down on both sides. A lower path, or another reaction altogether, may exist. Any barrier between the gas and the path's start wasn't searched for in DFT. Beside those counts, a second search from 40 new starts, with another learned potential, offered DFT two further paths. The lowest product was also sought by a second search, from new starts. DFT also relaxed another form of the surface before the step, which another step's search on this surface had reached.", "clusters": "A value “on a cluster” is the slab's in ωB97M-V, plus the named method's less ωB97M-V's on H10F3N3Si3, which is cut from each structure around the reacting atoms, with H on its 5 cut bonds. A gas is its own cluster. Those runs are the DFT code's, all-electron and scalar-relativistic, with the functionals in x2c-TZVPPall with added diffuse functions, and with no counterpoise correction. CCSD(T) is on restricted Hartree–Fock orbitals, with a frozen core and frozen natural orbitals, in x2c-TZVPPall, and MP2 adds the step to x2c-QZVPPall with diffuse functions, without extrapolating. Whatever the cluster leaves out, such as most of a molecule's binding by dispersion, stays the hybrid's. As a test of the cut, the change from r²SCAN+rVV10 to ωB97M-V in the barrier differs by 0.01 eV between cluster and slab, or 1% of that value. The lowest product has a cluster of its own, around its reacting atoms and any other changed bonds, which is cut from the surface before the step too. No test of that cut is given.", "zero_point_terms": "They are harmonic, from the vibrations of 12 atoms at and around the reacting bonds, with all the others held.", "warnings": "The optimiser's points go through the program's interface for dynamics, which can warn of a trajectory's energy whenever the search jumps to an unrelated structure. A real change of electronic state at a given structure shows against its single point, and is then listed as a doubt."}, "known_errors": ["Where 17 saddles from the same search were set against experiments, mostly for small molecules on silicon and metals, r²SCAN+rVV10's energy from the gas was off by 0.38 eV on average (70% of their mean size), and too low in 16. Against seven measured activation energies of eliminations from silanes, halodisilanes and germanes in the gas, r²SCAN+rVV10 with zero-point terms was off by 0.18 eV on average (8%), and missed our mark on the changes between like reactions (0.28 eV off, or about 100% of their mean size). On those molecules ωB97M-V (7%) and CCSD(T) (5%) met our marks. The highest step of one atom's removal didn't predict the measured activation energies of eight whole etches of Si and SiO₂, and missed our mark. Three of those, all by halogens or their atoms, had a stage for which no path to a stable product was found, and the other five were off by 0.8 eV on average (about 80%).", "In a random 44 steps with a whole barrier, a harder search from another seed moved that by a mean 0.04 eV (3%), and lowered no highest saddle by over 0.05 eV, but in two it found only a barrier 0.3 or 0.5 eV (5 or 48%) higher. Of eight with a partial or stray path, it lowered one by 1.05 eV (75% of those barriers' mean). Of 11 with no barrier, it gave a saddle in one. ", "Energies are electronic ones, extrapolated to no smearing, with no zero-point, thermal or entropy terms and no spin–orbit coupling. They hold for this slab and coverage, and the slab's size wasn't varied for this case.", "A surface that earlier steps prepared may not be in its lowest form. "], "doubts": ["The crystal's own narrow channels run straight through the slab, to its held back.", "Some of these results are doubtful; see the notes after them."], "reacting_bonds": {"mechanism_searched": "The reacting Si atom gains NH₂, and the N atom from which it parts gains H.", "site_and_mechanism": "directly", "bonds_to_form": ["Si85–N162", "N94–H163"], "bonds_to_break": ["N162–H163", "Si85–N94"]}, "outcome": "One saddle was found on the path.", "values": [{"quantity": "barrier", "definition": "The energy of the saddle less that of the adsorbed complex. The path itself starts 0.50 eV above the latter, and no barrier between those two was calculated.", "eV": {"r²SCAN+rVV10": 0.98, "CCSD(T) on a cluster": 1.1, "HSE06-D3(BJ)": 1.04, "rev-vdW-DF2": 0.94, "RPBE": 1.04, "ωB97M-V": 1.09}, "agreement": "The slab's 4 methods with dispersion span 0.15 eV, or 15% of r²SCAN+rVV10's value.", "zero_point_term_to_add_eV": {"r²SCAN+rVV10": 0.04}}, {"quantity": "saddle's energy from the gas", "definition": "The energy of the saddle less that of the reactants apart. It's negative where the saddle lies below the gas's level.", "eV": {"r²SCAN+rVV10": 0.52, "CCSD(T) on a cluster": 0.66, "HSE06-D3(BJ)": 0.57, "rev-vdW-DF2": 0.53, "RPBE": 0.99, "ωB97M-V": 0.66}, "agreement": "The slab's 4 methods with dispersion agree on the sign, and span 0.14 eV, or 27% of r²SCAN+rVV10's value. RPBE, without dispersion, has the same sign as r²SCAN+rVV10.", "zero_point_term_to_add_eV": {"r²SCAN+rVV10": 0.13}}, {"quantity": "reverse barrier", "definition": "The energy of the saddle less that of the path's end.", "eV": {"r²SCAN+rVV10": 0.65, "CCSD(T) on a cluster": 0.65, "HSE06-D3(BJ)": 0.69, "rev-vdW-DF2": 0.65, "RPBE": 0.76, "ωB97M-V": 0.67}, "agreement": "The slab's 4 methods with dispersion span 0.04 eV, or 6% of r²SCAN+rVV10's value.", "zero_point_term_to_add_eV": {"r²SCAN+rVV10": 0.05}}, {"quantity": "adsorption energy", "definition": "The energy of the adsorbed complex less that of the reactants apart. It's negative where the gas binds, before it reacts. Only places near the reacting sites were searched.", "eV": {"r²SCAN+rVV10": -0.46, "CCSD(T) on a cluster": -0.44, "HSE06-D3(BJ)": -0.46, "rev-vdW-DF2": -0.41, "RPBE": -0.06, "ωB97M-V": -0.43}, "agreement": "The slab's 4 methods with dispersion agree on the sign, and span 0.05 eV, or 11% of r²SCAN+rVV10's value. RPBE, without dispersion, has the same sign as r²SCAN+rVV10.", "zero_point_term_to_add_eV": {"r²SCAN+rVV10": 0.09}}, {"quantity": "reaction energy", "definition": "The energy of the products apart less that of the reactants apart. It's negative where the step releases energy. The surface after was relaxed from this path's end, and may not be in its lowest form.", "eV": {"r²SCAN+rVV10": 0.33, "CCSD(T) on a cluster": 0.31, "HSE06-D3(BJ)": 0.36, "rev-vdW-DF2": 0.25, "RPBE": -0.25, "ωB97M-V": 0.38}, "agreement": "The slab's 4 methods with dispersion agree on the sign, and span 0.13 eV, or 39% of r²SCAN+rVV10's value. RPBE, without dispersion, has the opposite sign to r²SCAN+rVV10.", "zero_point_term_to_add_eV": {"r²SCAN+rVV10": 0.02}}, {"quantity": "reaction energy to the lowest product found", "definition": "The same equation's energy, to the lowest product of a separate search over sites and conformers, which a learned potential proposed and DFT relaxed. No path to that product was calculated. This case's series take this value. Its route or site: directly. In it N94 is bonded to H163, Si91 and Si88; H163 is bonded to N94.", "eV": {"r²SCAN+rVV10": 0.21, "CCSD(T) on a cluster": 0.16, "HSE06-D3(BJ)": 0.22, "rev-vdW-DF2": 0.12, "RPBE": -0.31, "ωB97M-V": 0.23}, "agreement": "The slab's 4 methods with dispersion agree on the sign, and span 0.11 eV, or 52% of r²SCAN+rVV10's value. RPBE, without dispersion, has the opposite sign to r²SCAN+rVV10."}, {"quantity": "reaction energy before anything leaves", "definition": "The energy of the path's end less that of the reactants apart. In r²SCAN+rVV10 the path's end lies 0.41 eV above the lowest adsorbed product found.", "eV": {"r²SCAN+rVV10": -0.13, "CCSD(T) on a cluster": 0.01, "HSE06-D3(BJ)": -0.12, "rev-vdW-DF2": -0.12, "RPBE": 0.22, "ωB97M-V": -0.02}, "agreement": "The slab's 4 methods with dispersion agree on the sign, and span 0.11 eV, or 85% of r²SCAN+rVV10's value. RPBE, without dispersion, has the opposite sign to r²SCAN+rVV10.", "zero_point_term_to_add_eV": {"r²SCAN+rVV10": 0.08}}, {"quantity": "desorption energy of what leaves", "definition": "The energy of the products apart less that of the path's end. It includes the surface's relaxation afterwards, and no barrier to it was searched for. In r²SCAN+rVV10 the path's end lies 0.41 eV above the lowest adsorbed product found.", "eV": {"r²SCAN+rVV10": 0.46, "CCSD(T) on a cluster": 0.3, "HSE06-D3(BJ)": 0.48, "rev-vdW-DF2": 0.37, "RPBE": -0.47, "ωB97M-V": 0.39}, "agreement": "The slab's 4 methods with dispersion agree on the sign, and span 0.11 eV, or 24% of r²SCAN+rVV10's value. RPBE, without dispersion, has the opposite sign to r²SCAN+rVV10.", "zero_point_term_to_add_eV": {"r²SCAN+rVV10": -0.06}}, {"quantity": "reaction energy to the lowest adsorbed product found", "definition": "The energy of a lower form of the path's end less that of the reactants apart. DFT had met it in this case's searches, and relaxed it again, but no path to it is given. The atoms that are to leave lie up to 2.2 Å from their places at the path's end, and the others up to 0.4 Å. No bond's length differs by over 15%.", "eV": {"r²SCAN+rVV10": -0.53, "HSE06-D3(BJ)": -0.51, "rev-vdW-DF2": -0.48, "RPBE": -0.18, "ωB97M-V": -0.46}, "agreement": "The slab's 4 methods with dispersion agree on the sign, and span 0.07 eV, or 13% of r²SCAN+rVV10's value. RPBE, without dispersion, has the same sign as r²SCAN+rVV10.", "zero_point_term_to_add_eV": {"r²SCAN+rVV10": 0.11}}, {"quantity": "desorption energy from the lowest adsorbed product found", "definition": "The energy of the products apart less that of this adsorbed product. It includes the surface's relaxation afterwards, and no barrier to it was searched for. It ends at the path's own surface after the step.", "eV": {"r²SCAN+rVV10": 0.87, "HSE06-D3(BJ)": 0.87, "rev-vdW-DF2": 0.73, "RPBE": -0.07, "ωB97M-V": 0.84}, "agreement": "The slab's 4 methods with dispersion agree on the sign, and span 0.14 eV, or 16% of r²SCAN+rVV10's value. RPBE, without dispersion, has the opposite sign to r²SCAN+rVV10.", "zero_point_term_to_add_eV": {"r²SCAN+rVV10": -0.09}}], "rate_constants": {"about": "log₁₀ of rates in s⁻¹ over one saddle at one site, by harmonic transition-state theory. Each takes its method's energies, and r²SCAN+rVV10's quantum vibrations of the atoms that the zero-point terms cover, with those under 50 cm⁻¹ raised to that. The spread is that of the methods with dispersion. It isn't the whole error, since tunnelling, other paths, anharmonic motion and the other atoms' entropy are left out. None is given where a barrier is too low for the theory, or from a molecule that the method binds by under 3kT. They haven't been checked against measurements, and aren't rates of growth or etching.", "tables": [{"of": "From the gas over the saddle. It's for a free site and an ideal gas at 1 Torr, and holds while adsorbed molecules mostly desorb again. None is given where they would mostly fill the site.", "rates": [{"celsius": 25, "log10_per_second": {"r²SCAN+rVV10": -9.0, "CCSD(T) on a cluster": -11.4, "HSE06-D3(BJ)": -10.0, "rev-vdW-DF2": -9.1, "RPBE": -16.9, "ωB97M-V": -11.4}, "spread_in_decades": 2.4}, {"celsius": 250, "log10_per_second": {"r²SCAN+rVV10": -4.6, "CCSD(T) on a cluster": -5.9, "HSE06-D3(BJ)": -5.1, "rev-vdW-DF2": -4.6, "RPBE": -9.1, "ωB97M-V": -5.9}, "spread_in_decades": 1.3}, {"celsius": 600, "log10_per_second": {"r²SCAN+rVV10": -2.1, "CCSD(T) on a cluster": -2.9, "HSE06-D3(BJ)": -2.4, "rev-vdW-DF2": -2.1, "RPBE": -4.8, "ωB97M-V": -2.9}, "spread_in_decades": 0.8}]}, {"of": "From the adsorbed complex over the saddle. The molecule can desorb instead, so this doesn't rank gases by how readily they react.", "rates": [{"celsius": 25, "log10_per_second": {"r²SCAN+rVV10": -5.5, "CCSD(T) on a cluster": -7.5, "HSE06-D3(BJ)": -6.4, "rev-vdW-DF2": -4.8, "RPBE": null, "ωB97M-V": -7.4}, "spread_in_decades": 2.7}, {"celsius": 250, "log10_per_second": {"r²SCAN+rVV10": 1.8, "CCSD(T) on a cluster": 0.6, "HSE06-D3(BJ)": 1.2, "rev-vdW-DF2": 2.2, "RPBE": null, "ωB97M-V": 0.7}, "spread_in_decades": 1.6}, {"celsius": 600, "log10_per_second": {"r²SCAN+rVV10": 5.6, "CCSD(T) on a cluster": 4.8, "HSE06-D3(BJ)": 5.2, "rev-vdW-DF2": 5.8, "RPBE": null, "ωB97M-V": 4.9}, "spread_in_decades": 1.0}]}, {"of": "Backwards from the path's end over the saddle. The molecule can desorb instead, so this doesn't rank gases by how readily they react.", "rates": [{"celsius": 25, "log10_per_second": {"r²SCAN+rVV10": 0.0, "CCSD(T) on a cluster": 0.0, "HSE06-D3(BJ)": -0.8, "rev-vdW-DF2": 0.0, "RPBE": null, "ωB97M-V": -0.4}, "spread_in_decades": 0.8}, {"celsius": 250, "log10_per_second": {"r²SCAN+rVV10": 5.1, "CCSD(T) on a cluster": 5.1, "HSE06-D3(BJ)": 4.6, "rev-vdW-DF2": 5.1, "RPBE": null, "ωB97M-V": 4.8}, "spread_in_decades": 0.5}, {"celsius": 600, "log10_per_second": {"r²SCAN+rVV10": 7.7, "CCSD(T) on a cluster": 7.7, "HSE06-D3(BJ)": 7.4, "rev-vdW-DF2": 7.7, "RPBE": null, "ωB97M-V": 7.6}, "spread_in_decades": 0.3}]}]}, "notes": ["Where two minima follow each other on the path, the saddle between them wasn't located. They can differ in conformation or in bonding.", "N162–H163 parted between intermediate 1 and the path's end, along a rough scan that rose by 0.01 eV at most and stayed below the highest saddle."], "states": {"about": "All of these are r²SCAN+rVV10's, unless a key names another method. An atom's number is its place in the cell, and a bonded neighbour is any atom within about 1.3 times the sum of the covalent radii, which at a saddle can be a mere contact. Energies count from the surface before the step, with any arriving gas far away. An imaginary wavenumber is from DFT's curvature along a direction that the optimiser's model gave, so its size is a lower limit. Stiff vibrations are the harmonic ones above 1300 cm⁻¹, of the atoms around the reacting bonds alone. A slab's gap and edges are those of the whole thin slab at its k-points, surface states and underside included, so they aren't the material's own. Where a molecule has no bound empty level, its LUMO is a state of its box. The dipole is the whole cell's, and is positive where its positive end is on top.", "in_order": [{"state": "the surface before the step", "is": "a minimum", "lengths_Å": {"Si85–N94": 1.74}, "bonded_neighbours_Å": {"Si85": "F157 1.61, F160 1.61, F158 1.64, N94 1.74, N148 2.07", "N94": "Si91 1.72, Si85 1.74, Si88 1.74"}, "bader_charges_e": {"Si85": 3.33, "N94": -2.38}, "gap_eV": {"r²SCAN+rVV10": 4.08, "HSE06-D3(BJ)": 4.62}, "band_edges_from_the_vacuum_eV": {"r²SCAN+rVV10": {"highest_filled": -4.97, "lowest_empty": -0.9}, "HSE06-D3(BJ)": {"highest_filled": -5.58, "lowest_empty": -0.96}}, "dipole_e_Å": 0.17}, {"state": "the arriving gas", "is": "a molecule of NH₃", "lengths_Å": {"N162–H163": 1.01}, "stiff_vibrations_per_cm": [1670, 1671, 3475, 3592, 3594], "bonded_neighbours_Å": {"N162": "H165 1.01, H163 1.01, H164 1.01", "H163": "N162 1.01"}, "bader_charges_e": {"N162": -1.05, "H163": 0.35}, "homo_lumo_gap_eV": {"r²SCAN+rVV10": 6.23, "HSE06-D3(BJ)": 6.76}}, {"state": "the adsorbed complex", "is": "a minimum off the path, the lowest that was found with the gas whole, which may lie at another site", "energy_eV": -0.46, "lengths_Å": {"N162–H163": 1.02, "H163–F158": 1.96, "N162–H142": 2.12}, "stiff_vibrations_per_cm": [1665, 1689, 3418, 3522, 3561], "bonded_neighbours_Å": {"H142": "N141 1.02", "F158": "Si85 1.66", "N162": "H164 1.01, H163 1.02, H165 1.02", "H163": "N162 1.02"}, "bader_charges_e": {"H142": 0.41, "F158": -0.88, "N162": -1.12, "H163": 0.42, "sum over the atoms from the gas": 0.02}, "gap_eV": {"r²SCAN+rVV10": 4.04, "HSE06-D3(BJ)": 4.59}, "dipole_e_Å": 0.22}, {"state": "the path's start", "is": "a minimum", "energy_eV": 0.04, "lengths_Å": {"Si85–N162": 2.01, "N94–H163": 2.71, "N162–H163": 1.02, "Si85–N94": 1.9}}, {"state": "the saddle", "is": "a saddle", "energy_eV": 0.52, "lengths_Å": {"Si85–N162": 1.92, "N94–H163": 1.95, "N162–H163": 1.04, "Si85–N94": 2.74}, "angles_deg": {"H163–N162–Si85": 99, "N94–Si85–N162": 69, "N162–H163–N94": 131, "Si85–N94–H163": 56}, "imaginary_wavenumber_per_cm": 51, "stiff_vibrations_per_cm": [1580, 1658, 3127, 3475, 3566], "bonded_neighbours_Å": {"Si85": "F157 1.60, F158 1.63, F160 1.63, N148 1.86, N162 1.92", "N94": "Si91 1.66, Si88 1.70", "N162": "H165 1.01, H164 1.02, H163 1.04, Si85 1.92", "H163": "N162 1.04"}, "bader_charges_e": {"Si85": 3.32, "N94": -2.27, "N162": -1.31, "H163": 0.48}, "gap_eV": {"r²SCAN+rVV10": 3.88, "HSE06-D3(BJ)": 4.44}, "dipole_e_Å": 0.25}, {"state": "intermediate 1", "is": "a minimum", "energy_eV": 0.23, "lengths_Å": {"Si85–N162": 1.93, "N94–H163": 1.57, "N162–H163": 1.12, "Si85–N94": 3.43}}, {"state": "the path's end", "is": "a minimum", "energy_eV": -0.13, "lengths_Å": {"Si85–N162": 1.79, "N94–H163": 1.04, "N162–H163": 2.03, "Si85–N94": 3.46}, "stiff_vibrations_per_cm": [1302, 1598, 3143, 3511, 3590], "bonded_neighbours_Å": {"Si85": "F157 1.61, F158 1.64, F160 1.68, N162 1.79, N148 1.86", "N94": "H163 1.04, Si91 1.70, Si88 1.74", "N162": "H165 1.01, H164 1.01, Si85 1.79", "H163": "N94 1.04"}, "bader_charges_e": {"Si85": 3.33, "N94": -2.05, "N162": -1.48, "H163": 0.44}, "gap_eV": {"r²SCAN+rVV10": 4.22, "HSE06-D3(BJ)": 4.78}, "dipole_e_Å": -0.03}, {"state": "the surface after the step", "is": "a minimum", "lengths_Å": {"N94–H163": 1.02}, "stiff_vibrations_per_cm": [3501], "bonded_neighbours_Å": {"N94": "H163 1.02, Si91 1.73, Si88 1.74", "H163": "N94 1.02"}, "bader_charges_e": {"N94": -1.96, "H163": 0.37}, "gap_eV": {"r²SCAN+rVV10": 3.9, "HSE06-D3(BJ)": 4.41}, "band_edges_from_the_vacuum_eV": {"r²SCAN+rVV10": {"highest_filled": -4.53, "lowest_empty": -0.62}, "HSE06-D3(BJ)": {"highest_filled": -5.12, "lowest_empty": -0.71}}, "dipole_e_Å": 0.54}, {"state": "the leaving gas", "is": "a molecule of SiNH₂F₃", "lengths_Å": {"Si85–N162": 1.67}, "stiff_vibrations_per_cm": [1579, 3605, 3695], "bonded_neighbours_Å": {"Si85": "F157 1.57, F158 1.57, F160 1.58, N162 1.67", "N162": "H165 1.01, H164 1.01, Si85 1.67"}, "bader_charges_e": {"Si85": 3.35, "N162": -1.61}, "homo_lumo_gap_eV": {"r²SCAN+rVV10": 6.91, "HSE06-D3(BJ)": 7.45}}]}, "structures": {"about": "Positions in Å of the reacting groups and the atoms that hold them, with the vacuum along +z. The minima and saddles are r²SCAN+rVV10's. The slab is periodic in its plane, so two bonded atoms may be printed a cell apart.", "the path's start": "Si85 1.72 4.07 15.41; Si88 3.95 4.04 13.14; Si91 1.20 5.18 13.02; N94 2.27 3.98 13.60; N148 0.17 4.85 14.46; F157 0.83 4.06 16.81; F158 3.08 3.40 16.07; F160 2.21 5.64 15.65; N162 1.14 2.14 15.36; H163 1.75 1.59 14.77; H164 0.19 1.94 15.07; H165 1.27 1.84 16.32", "the saddle": "Si85 1.21 4.62 15.89; Si88 3.90 4.03 13.10; Si91 1.24 5.15 12.98; N94 2.24 3.90 13.45; N148 0.09 5.00 14.44; F157 0.16 4.68 17.10; F158 2.61 4.16 16.58; F160 1.70 6.17 15.81; N162 0.99 2.73 15.59; H163 1.64 2.62 14.79; H164 0.09 2.36 15.29; H165 1.32 2.22 16.40", "the path's end": "Si85 0.79 5.46 16.09; Si88 3.96 4.02 13.09; Si91 1.19 5.21 12.99; N94 2.24 3.92 13.35; N148 0.07 5.11 14.42; F157 -0.27 5.36 17.30; F158 2.34 5.98 16.19; F160 0.34 7.05 15.82; N162 1.37 3.76 16.20; H163 2.05 3.56 14.30; H164 0.67 3.11 16.54; H165 2.19 3.65 16.78"}, "notes_on_the_results": {"doubts": ["The path's start lies 0.50 eV above the adsorbed complex. No path up to it was converged, so a higher saddle may lie there.", "At the path's end what is to leave is still bonded to an overfull atom (Si85–N148). No sound way on from there was found, so a higher saddle may follow."]}, "run_times": ["r²SCAN+rVV10 relaxation, with the learned potential PET-MAD choosing the steps, 21 runs (157 to 165 atoms): 32 to 147 s each on 16 vCPUs (AMD EPYC, Intel Xeon, Intel Xeon 6975P-C).", "r²SCAN+rVV10 single point, with a search for lower electronic states, 25 runs (157 to 165 atoms): 46 to 184 s each on 16 vCPUs (AMD EPYC, AMD EPYC 9R45, Intel Xeon, Intel Xeon 6975P-C).", "search for the lowest product with the learned potential PET-MAD and D3(BJ), 4 runs (159 to 165 atoms): 512 to 705 s each on 16 vCPUs (AMD EPYC).", "r²SCAN+rVV10 relaxation of a molecule in the DFT code, with the learned potential PET-MAD choosing the steps, 4 runs (2 to 7 atoms): 11 to 32 s each on 8 vCPUs (AMD EPYC).", "r²SCAN+rVV10 single point of a molecule in the DFT code, with a search for lower electronic states, 4 runs (2 to 7 atoms): 17 to 25 s each on 8 vCPUs (AMD EPYC).", "relaxations with the learned potential PET-MAD and D3(BJ) (161 atoms): 1,109 s on 8 vCPUs (AMD EPYC).", "search for the step's paths with the learned potential PET-MAD and D3(BJ) (165 atoms): 10,790 s on 16 vCPUs (AMD EPYC).", "starts for a second search with the learned potential PET-MAD and D3(BJ) (165 atoms): 564 s on 8 vCPUs (AMD EPYC).", "searches for saddles and their ends with a learned potential, and not DFT (165 atoms): 201 s on one shared H100.", "single points on a second search's paths with the learned potential PET-MAD and D3(BJ) (165 atoms): 566 s on 4 vCPUs (AMD EPYC).", "r²SCAN+rVV10 search for saddles and their ends in the DFT code, with the learned potential PET-MAD choosing the steps, 2 runs (165 atoms): 661 to 1,438 s each on 16 vCPUs (Intel Xeon).", "first guesses at the step's saddles with the learned potential PET-MAD and D3(BJ) (165 atoms): 465 s on 16 vCPUs (Intel Xeon).", "relaxations with a learned potential, and not DFT (158 atoms): 31 s on one shared H100.", "checks of the proposed structures with the learned potential PET-MAD and D3(BJ) (165 atoms): 68 s on 8 vCPUs (AMD EPYC).", "rev-vdW-DF2 single point, with a search for lower electronic states, 3 runs (158 to 165 atoms): 57 to 101 s each on 16 vCPUs (AMD EPYC, Intel Xeon, Intel Xeon 6975P-C).", "RPBE single point, with a search for lower electronic states, 3 runs (158 to 165 atoms): 27 to 49 s each on 16 vCPUs (AMD EPYC, Intel Xeon 6975P-C).", "HSE06-D3(BJ) single point, with a search for lower electronic states (158 atoms): 449 s on 16 vCPUs (Intel Xeon).", "ωB97M-V single point, with a search for lower electronic states (158 atoms): 507 s on 16 vCPUs (AMD EPYC).", "rev-vdW-DF2 single point of a molecule in the DFT code, with a search for lower electronic states, 2 runs (4 to 7 atoms): 15 to 20 s each on 8 vCPUs (AMD EPYC).", "RPBE single point of a molecule in the DFT code, with a search for lower electronic states, 2 runs (4 to 7 atoms): 8 to 12 s each on 8 vCPUs (AMD EPYC).", "HSE06-D3(BJ) single point of a molecule in the DFT code, with a search for lower electronic states, 2 runs (4 to 7 atoms): 13 to 24 s each on 8 vCPUs (AMD EPYC).", "ωB97M-V single point of a molecule in the DFT code, with a search for lower electronic states, 2 runs (4 to 7 atoms): 43 to 62 s each on 8 vCPUs (AMD EPYC).", "HSE06-D3(BJ) single point, with a search for lower electronic states, 2 runs (161 to 165 atoms): 19 to 21 s each on one H100.", "ωB97M-V single point, with a search for lower electronic states, 2 runs (161 to 165 atoms): 34 to 39 s each on one H100.", "rev-vdW-DF2 single points on 4 structures in the DFT code, with a search for lower electronic states (165 atoms): 276 s on 16 vCPUs (Intel Xeon).", "RPBE single points on 4 structures in the DFT code, with a search for lower electronic states (165 atoms): 222 s on 16 vCPUs (AMD EPYC 9755).", "HSE06-D3(BJ) single points on 4 structures in the DFT code, with a search for lower electronic states (165 atoms): 89 s on one H100.", "ωB97M-V single points on 4 structures in the DFT code, with a search for lower electronic states (165 atoms): 2,453 s on 16 vCPUs (AMD EPYC).", "r²SCAN+rVV10 force constants by finite differences in the DFT code, 6 runs (158 to 165 atoms): 384 to 1,391 s each on 16 vCPUs (AMD EPYC 9755, Intel Xeon 6975P-C).", "r²SCAN+rVV10 force constants by finite differences in the DFT code, 2 runs (4 to 7 atoms): 72 to 159 s each on 8 vCPUs (AMD EPYC).", "single points of a molecule or a capped cluster in HSE06-D3(BJ), ωB97M-V, r²SCAN+rVV10, in a triple-zeta basis, in the DFT code, 8 runs (4 to 19 atoms): 4 to 27 s each on 8 vCPUs (AMD EPYC, AMD EPYC 9755, Intel Xeon).", "CCSD(T) of a molecule or a capped cluster in a triple-zeta basis, with MP2 in a quadruple-zeta one, in the DFT code, 4 runs (15 to 19 atoms): 48 to 211 s each on 16 vCPUs (AMD EPYC, Intel Xeon, Intel Xeon 6975P-C).", "CCSD(T) of a molecule or a capped cluster in a triple-zeta basis, with MP2 in a quadruple-zeta one, in the DFT code, 4 runs (4 to 12 atoms): 4 to 50 s each on 8 vCPUs (AMD EPYC, Intel Xeon)."]}